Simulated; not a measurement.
{"formula": "Bi2AlTe2BrCl4", "space_group": "C2/c", "property": "band gap under pressure", "method": {"name": "r²SCAN+rVV10, from cells of slightly less and more volume with the shape and atoms relaxed, at 0 K", "program": "dft", "known_error": "In our tests of r²SCAN on nine mostly stiff crystals without moments, the gap's dE/d ln V was on average 1.0 eV from the measured one and its dE/dP 7 meV per GPa, though a soft crystal's error per GPa can be many times that."}, "notes": ["Its molecules, chains or layers are only weakly bound to one another, so the modulus, and any slope per GPa, is rough.", "The remaining notes are on the crystal's structure and ground state.", "The ground state's band edges weren't searched for again with spin–orbit coupling, so its gap with that may be too wide. The ground state's two gaps alone don't show whether spin–orbit coupling has inverted the bands.", "Without spin–orbit coupling, the gap in r²SCAN+rVV10 of a compound of Pb, Bi or Po can be far wider than the real one, as it is in PbTe and Bi₂Te₃.", "With spin–orbit coupling a gap in r²SCAN+rVV10 is usually too narrow, unless the bands are inverted, so it needn't be nearer the real one than the gap without."], "caution": "Some of these results are doubtful; see the notes after them.", "values": {"gap_slope_with_pressure_meV_per_GPa": 18.9, "gap_slope_with_log_volume_eV": -0.41, "least_direct_gap_slope_with_log_volume_eV": -0.33, "hydrostatic_bulk_modulus_GPa": 21.7}, "structure": {"cell": {"a": 21.138, "b": 8.539, "c": 13.392, "beta": 99.06}, "sites": [["Bi", "8f", 0.0614, 0.1273, 0.1128], ["Bi", "8f", 0.067, 0.378, 0.6124], ["Al", "8f", 0.2339, 0.3757, 0.1754], ["Te", "8f", 0.0736, 0.3729, 0.9585], ["Te", "8f", 0.0798, 0.1234, 0.4641], ["Br", "4e", 0, 0.3749, 0.25], ["Br", "4e", 0, 0.8754, 0.25], ["Cl", "8f", 0.1658, 0.13, 0.766], ["Cl", "8f", 0.1691, 0.3846, 0.2831], ["Cl", "8f", 0.2097, 0.1614, 0.0923], ["Cl", "8f", 0.2159, 0.4177, 0.5829]], "relaxed_in": "r²SCAN+rVV10", "starting_structure": "a measured one from the Crystallography Open Database"}, "ground_state": {"method": "r²SCAN+rVV10", "program": "dft", "energy_above_hull_meV_per_atom": 2, "band_gap_eV": 1.22, "band_gap_with_spin_orbit_eV": 0.43, "magnetic_order": "none"}, "notes_on_the_results": {"notes": ["With 2% less and more volume (steps of 0.02 in ln V), and the shape and atoms relaxed, the pressure changes by +0.46 and −0.41 GPa, which is a bulk modulus of 21.7 GPa. Each 1% of volume changes a by 0.37%, b by 0.19% and c by 0.48%, and the angles too.", "The r²SCAN+rVV10 gap changes by +8 meV when squeezed and by −9 meV when stretched, so dE/d ln V is −0.41 eV and dE/dP is 18.9 meV per GPa.", "The least direct gap changes by +7 meV when squeezed and by −6 meV when stretched, so its dE/d ln V is −0.33 eV and its dE/dP is 15.0 meV per GPa.", "A slope of under 1 eV in the volume is within the method's error, so even its sign is unsure.", "Spin–orbit coupling more than halves the gap in r²SCAN+rVV10, so these values, which leave it out, may be far off."]}, "run_times": {"this_property": ["r²SCAN+rVV10 relaxation in a fixed cell, 9 runs (40 atoms, 36 k-points): from 43 s (3 steps) to 2.6 min (5 steps) on 16 vCPUs (Intel Xeon), summing to 13 min.", "r²SCAN+rVV10 single point with band energies, 3 runs (40 atoms, 9 k-points, bands at 17 k-points): 18 to 24 s each on 16 vCPUs (Intel Xeon), summing to 61 s.", "Together these used 3.6 vCPU-hours."]}}